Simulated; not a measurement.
{"formula": "BaSrTi2O6", "space_group": "I4mm", "property": "barrier to an ion's migration", "of": {"ion": "O", "charge": -2, "mechanism": "vacancy", "path": "the easiest that leads in all three directions"}, "method": {"name": "r²SCAN in a supercell, on paths from nudged elastic bands in the learned potential PET-MAD", "program": "The DFT code, with UPET 0.3.1 and ASE 3.30 for the paths", "known_error": "For doubly charged ions in crystals without moments we have compared only four barriers with measurements, which plain r²SCAN missed by 0.1 to 0.3 eV, three of them too low."}, "notes": ["The barrier is the least energy, above the lowest form of one isolated vacancy, at which the hops that were found join into one network in three directions. The energy to make the vacancy, its binding to other defects, and zero-point motion are left out.", "The supercell has 80 atoms and repeats every 11.1 Å, with the crystal's lattice held. The vacancy is made by removing O²⁻, against a uniform background charge, so no polaron goes with it.", "The potential's own values and the size corrections come from structures that the learned potential PET-MAD relaxed and DFT didn't. The potential was trained on r²SCAN, and has no notion of charge.", "Each energy has its own size correction, for the strain between the defect and its periodic copies, which the potential finds in a cell of 320 atoms. By a sum over point charges, the charge's interaction with its copies makes the barrier too high by about 0.5 eV divided by the static permittivity, which wasn't calculated.", "Within one search, any second potential only recalculates the energies, with no atom moved, and its figures aren't given here.", "An element's sites are numbered in the order in which the structure lists them.", "Fixed settings of the search for hops, unless a run says otherwise: BFGS relaxes the defect's forms to 0.015 eV/Å or for 150 steps, whichever comes first. A band starts with 5 to 9 images between its ends, and has springs of 1 eV/Å² and the improved tangent. FIRE moves it to 0.3 eV/Å or for 25 steps, and then, with its top image climbing and looser limits for the others, to 0.04 eV/Å or for 80 steps. A band that passes a resting place is split there. A top image that hasn't settled is then moved on its own, by BFGS. A hop is given up if its ends relax to other places, if over 0.12 eV/Å is left on its top image, or if an atom jumps over 2.2 Å between images. In a larger cell BFGS relaxes each form and saddle to 0.01 eV/Å or for 110 steps, with a saddle kept from moving along its band. Any band still running 120 minutes into the search is stopped, and so is any relaxation at 180 minutes.", "Fixed settings of DFT's correction of a hop: it takes up to 10 quasi-Newton steps, which start from the potential's force constants and move no atom over 0.2 Å. They end once the next is predicted to change the energy by under 0.02 eV, or 0.06 after the last that is allowed, and that change is added. A saddle whose first forces reach 0.15 eV/Å (rms) is also tested by a step off it, if any step is left.", "The remaining notes are on the crystal's structure and ground state.", "The gap in r²SCAN is typically 20 to 30% too narrow, by our tests."], "caution": "Some of these results are doubtful; see the notes after them.", "structure": {"cell": {"a": 5.574, "c": 8.021}, "sites": [["Ba", "2a", 0, 0, 0], ["Sr", "2a", 0, 0, 0.4944], ["Ti", "4b", 0, 0.5, 0.2428], ["O", "4b", 0, 0.5, 0.0125], ["O", "8c", 0.2489, 0.2489, 0.2593]], "relaxed_in": "r²SCAN", "starting_structure": "an ordered model of a disordered alloy, made by putting other elements into a structure from the Materials Project or the Crystallography Open Database and relaxing it with the learned potential PET-OMat"}, "values": {"barrier_in_all_three_directions_eV": 0.6, "hops_calculated_in_DFT": [{"between": "O2 and O1", "length_Å": 2.79, "direction": "along ⟨111⟩", "saddle_above_the_lowest_form_eV": 0.44}, {"between": "O2 and O1", "length_Å": 2.83, "direction": "along ⟨111⟩", "saddle_above_the_lowest_form_eV": 0.6}], "energy_above_the_lowest_form_eV": {"O2": 0.0, "O1": 0.02}, "neighbours_of_the_moving_ion": {"at_the_limiting_saddle": "1 Ti at 1.76 Å and 1 Sr at 2.37 Å", "nearest_other_atom_there": "Ba at 2.55 Å", "nearest_Ti_there_had_they_not_moved": "1.59 Å", "nearest_Ti_when_it_is_on_its_lattice_site": "1 at 1.85 Å"}, "size_correction_in_the_barrier_eV": 0.06, "by_the_learned_potential_alone": {"barrier_in_all_three_directions_eV": null, "energies_along_the_limiting_hop_without_size_correction_eV": [0.09, 0.21, 0.47, 0.64, 0.49, 0.16, 0.0], "limiting_hop_bows_by_Å": 0.2}}, "ground_state": {"method": "r²SCAN", "program": "dft", "energy_above_hull_meV_per_atom": 10, "magnetic_order": "none"}, "notes_on_the_results": {"notes": ["In PET-MAD the perfect supercell is slightly unstable: relaxed from small random shifts, its atoms end up to 0.06 Å from their sites, and its energy falls by 0.5 meV per atom, or 0.04 eV in all. The hops are those of the distorted supercell, with one of each kind standing for the rest.", "As the potential relaxes it, without DFT, the vacancy is lowest at O1. It is 0.04 eV higher at O2.", "On the potential's vacancy and saddle, r²SCAN found forces of 0.12 eV/Å (rms). Relaxing them in r²SCAN moved atoms by up to 0.07 Å. That took 3 steps for the vacancy and 3 steps for the saddle.", "The easiest path, which crosses the crystal in the ab plane, takes 0.48 eV, by a calculation that rests partly on structures which only the potential PET-OMat relaxed.", "The potential's own barrier has no value, since the search failed to reach the saddle of a hop that may decide the barrier. Taken as they stand, its energies give 0.65 eV.", "The search follows a limited number of forms and hops, and can miss a lower path. Of 10 candidate hops, 8 were followed to a saddle."]}, "run_times": {"this_property": ["The learned potential PET-MAD, relaxations and nudged elastic bands for a vacancy's hops (79 atoms, at least 8 paths, minima and saddles relaxed again with 319 atoms): 28 min on 16 vCPUs (AMD EPYC).", "The learned potential PET-MAD, finite-difference Hessian to precondition DFT's steps, 4 runs (79 atoms): 71 to 74 s each on 4 vCPUs (AMD EPYC), summing to 4.8 min.", "r²SCAN single point, 18 runs (79 atoms, 1 k-point, charged cell): 16 to 23 s each on 4 vCPUs (AMD EPYC), summing to 5.9 min.", "Together these used 8.2 vCPU-hours."]}}